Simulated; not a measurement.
{"formula": "Ge4SeS3", "space_group": "Pm", "property": "dielectric response", "method": {"name": "r²SCAN perturbation theory for the field, and r²SCAN+rVV10 finite displacements for the vibrations, at 0 K", "program": "dft", "known_error": "In our tests against measurements, in r²SCAN, electronic permittivities of main-group and closed-shell compounds were typically 4% too high (65 crystals)."}, "notes": ["In our tests on crystals that have gaps under 1.5 eV and no Pb or Bi, the electronic permittivity was up to 40% off.", "The indices and the reflectance, at normal incidence, hold well below the gap and above the vibrations, and the polarisability is by Clausius and Mossotti's relation. A single permittivity is a mean over directions, and the single index and the reflectance follow from the mean electronic permittivity. The principal indices are listed lowest first, and the birefringence is their spread.", "Tensors have x along a and y in the plane of a and b, and a Born tensor is that of the atom at its site's listed position, with a row for each direction of the field. An element's sites are numbered in the structure's order.", "The listed frequencies are harmonic, at Γ and transverse, with each degenerate set given once, and a negative one is imaginary. Stability away from Γ wasn't calculated."], "caution": "Some of these results are doubtful; see the notes after them.", "structure": {"cell": {"a": 4.626, "b": 3.655, "c": 10.96, "beta": 90.07}, "sites": [["Ge", "1a", 0, 0, 0], ["Ge", "1a", 0.4955, 0, 0.3824], ["Ge", "1b", -0.0785, 0.5, 0.4843], ["Ge", "1b", 0.4126, 0.5, 0.8984], ["Se", "1a", 0.7201, 0, 0.8028], ["S", "1a", 0.2169, 0, 0.5641], ["S", "1b", 0.1998, 0.5, 0.3031], ["S", "1b", 0.6994, 0.5, 0.0768]], "relaxed_in": "r²SCAN+rVV10", "starting_structure": "a calculated one from the Open Quantum Materials Database"}, "values": {"static_permittivity": null, "electronic_permittivity": 12.3, "ionic_permittivity": null, "refractive_index": 3.51, "principal_refractive_indices": [2.482, 3.675, 4.169], "birefringence": 1.688, "reflectance_below_the_gap": 0.31, "electronic_polarisability_Å3_per_formula_unit": 35.0, "static_permittivity_tensor": null, "electronic_permittivity_tensor": [[13.5, 0, -0.15], [0, 17.4, 0], [-0.15, 0, 6.16]], "born_charges_e": [{"site": "Ge1", "mean": 2.7, "tensor": [[2.72, 0, 0.84], [0, 4.41, 0], [-0.08, 0, 0.96]]}, {"site": "Ge2", "mean": 2.58, "tensor": [[2.94, 0, -1.08], [0, 3.78, 0], [0, 0, 1.01]]}, {"site": "Ge3", "mean": 2.53, "tensor": [[2.88, 0, -1.06], [0, 3.75, 0], [-0.03, 0, 0.97]]}, {"site": "Ge4", "mean": 2.31, "tensor": [[3.11, 0, 0.82], [0, 3.05, 0], [-0.04, 0, 0.78]]}, {"site": "Se", "mean": -2.19, "tensor": [[-2.61, 0, -0.38], [0, -3.14, 0], [0.17, 0, -0.81]]}, {"site": "S1", "mean": -2.57, "tensor": [[-2.98, 0, 0.87], [0, -3.74, 0], [-0.12, 0, -1.0]]}, {"site": "S2", "mean": -2.54, "tensor": [[-2.91, 0, 0.79], [0, -3.75, 0], [-0.14, 0, -0.96]]}, {"site": "S3", "mean": -2.82, "tensor": [[-3.16, 0, -0.8], [0, -4.35, 0], [0.22, 0, -0.95]]}], "infrared_active_frequencies_cm-1": [-26, 50, 51, 81, 91, 106, 110, 161, 162, 180, 189, 195, 203, 230, 239, 269, 280, 292, 298, 311, 322], "permittivity_that_each_adds": null, "other_optical_frequencies_cm-1": [], "highest_polar_longitudinal_frequency_cm-1": 324}, "ground_state": {"method": "r²SCAN+rVV10", "program": "dft", "energy_above_hull_meV_per_atom": 74, "magnetic_order": "none"}, "notes_on_the_results": {"notes": ["The least direct gap is only 0.85 eV in r²SCAN, whose gaps are usually too narrow, so the electronic permittivity and the figures that follow from it may be too large. In our tests r²SCAN's ε∞ was 7% above measurement in GaAs, but 29% in Cu₂O, whose band edge has d states.", "The static permittivity is too unsure to count as a result. A vibration at Γ is imaginary, at 26i cm⁻¹, so in r²SCAN+rVV10 the crystal would distort, unless zero-point motion or heat holds it. The ions' response holds only at a minimum. Moving the atoms along the vibration at 26i cm⁻¹ would lower the space group to P1. From the electrons and the real vibrations alone, the static permittivity would be 36.8 along b, and from 6.74 to 20.5 in the plane of a and c, with a mean of 21.4.", "The lowest optical vibration's kinetic energy is 61% Ge, 24% S and 14% Se, and the highest one's 80% S and 19% Ge.", "By site, the lowest vibration's kinetic energy is 18% Ge2, 18% Ge3, 14% Se, 12% Ge4 and 12% Ge1.", "The remaining notes are on the crystal's structure and ground state.", "The crystal's relaxation moved far from the starting structure.", "At its size, the gap in r²SCAN+rVV10 is typically 20 to 40% too narrow, by our tests, and can be under half the real one."]}, "run_times": {"this_property": ["r²SCAN+rVV10 finite-difference Γ-point phonons with their ground state, 2 runs (8 atoms): 2.0 min (120 k-points) and 13 min (480 k-points) on 16 vCPUs.", "r²SCAN DFPT permittivity and Born charges with their ground state (8 atoms, 120 k-points, 280-point k-mesh for the density and further k-points of its own for the field's response): 1.9 min on 16 vCPUs (AMD EPYC).", "Together these used 4.4 vCPU-hours."]}}